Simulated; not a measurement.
{"formula": "Sr2SnSeS3", "space_group": "Ama2", "property": "Raman spectrum", "method": {"name": "harmonic modes at Γ, from force constants by displacements in r²SCAN+rVV10, and Born charges and Raman tensors by perturbation theory in r²SCAN, with Placzek's formula for a powder's areas at 532 nm and 300 K, off resonance", "program": "The DFT code, with our own scripts for the modes, their symmetries and their areas", "known_error": "In our tests on 40 insulators, half of 110 measured Raman lines were met within 1.4%, and nine in ten within 7%; the line of largest area was the one that is measured strongest in 8 of 10 crystals (whose spectra we took from memory), and no efficiency was set against a measured one."}, "notes": ["Strongest means of largest area. Widths aren't calculated, and a narrow line may stand taller.", "Only a few kinds of bond are examined in naming a mode's motion, so it may also stretch others.", "Stability away from Γ wasn't calculated.", "The values leave out spin–orbit coupling.", "The remaining notes are on the crystal's structure and ground state.", "The gap in r²SCAN+rVV10 is typically 20 to 30% too narrow, by our tests."], "caution": "Some of these results are doubtful; see the notes after them.", "structure": {"cell": {"a": 9.982, "b": 10.459, "c": 7.426}, "sites": [["Sr", "4a", 0, 0, 0], ["Sr", "4b", 0.25, 0.1976, 0.4287], ["Sn", "4b", 0.25, 0.2711, 0.9441], ["Se", "4b", 0.25, 0.0567, 0.7784], ["S", "4b", 0.25, 0.4383, 0.7232], ["S", "8c", 0.0549, 0.2684, 0.1337]], "relaxed_in": "r²SCAN+rVV10", "starting_structure": "a calculated one, made by putting other elements into a structure from the Materials Project or the Crystallography Open Database and relaxing it with the learned potential PET-OMat"}, "values": {"lines_allowed_by_symmetry": 39, "strongest_line_cm-1": 333, "strongest_line_percent_of_area": 36, "strongest_line_efficiency_1e-9_per_cm_per_sr": 1500, "total_efficiency_1e-9_per_cm_per_sr": 4400, "lines": [{"frequency_cm-1": 36, "symmetry": "A2", "area_percent_of_strongest": null, "kinetic_energy_and_motion": "Sr 75%, S 16%"}, {"frequency_cm-1": 58, "symmetry": "A2", "area_percent_of_strongest": 1, "kinetic_energy_and_motion": "Sr 78%"}, {"frequency_cm-1": 62, "symmetry": "B2", "area_percent_of_strongest": "<1", "kinetic_energy_and_motion": "Sn 43%, Se 22%, Sr 21%"}, {"frequency_cm-1": 62, "symmetry": "A1", "area_percent_of_strongest": 10, "kinetic_energy_and_motion": "Sn 47%, Se 32%"}, {"frequency_cm-1": 63, "symmetry": "B1", "area_percent_of_strongest": 1, "kinetic_energy_and_motion": "Sr 75%"}, {"frequency_cm-1": 75, "symmetry": "A1", "area_percent_of_strongest": 2, "kinetic_energy_and_motion": "Sr 89%"}, {"frequency_cm-1": 79, "symmetry": "B2", "area_percent_of_strongest": 4, "kinetic_energy_and_motion": "Sr 73%"}, {"frequency_cm-1": 86, "symmetry": "A2", "area_percent_of_strongest": 2, "kinetic_energy_and_motion": "Sn 76%, S 23%"}, {"frequency_cm-1": 92, "symmetry": "B1", "area_percent_of_strongest": 2, "kinetic_energy_and_motion": "Sr 62%, Se 16%"}, {"frequency_cm-1": 99, "symmetry": "A1", "area_percent_of_strongest": "<1", "kinetic_energy_and_motion": "Sr 78%"}, {"frequency_cm-1": 105, "symmetry": "B2", "area_percent_of_strongest": "<1", "kinetic_energy_and_motion": "Sr 69%, Se 18%"}, {"frequency_cm-1": 109, "symmetry": "B1", "area_percent_of_strongest": 5, "kinetic_energy_and_motion": "Sr 44%, Sn 29%, Se 15%"}, {"frequency_cm-1": 129, "symmetry": "A1", "area_percent_of_strongest": 5, "kinetic_energy_and_motion": "Sr 36%, Sn 29%, S 19%"}, {"frequency_cm-1": 130, "symmetry": "B2", "area_percent_of_strongest": 9, "kinetic_energy_and_motion": "Sr 53%, S 19%, Sn 16%"}, {"frequency_cm-1": 141, "symmetry": "A2", "area_percent_of_strongest": "<1", "kinetic_energy_and_motion": "Se 65%, Sr 21%"}, {"frequency_cm-1": 142, "symmetry": "B1", "area_percent_of_strongest": "<1", "kinetic_energy_and_motion": "S 55%, Se 27%, Sr 18%"}, {"frequency_cm-1": 145, "symmetry": "B2", "area_percent_of_strongest": "<1", "kinetic_energy_and_motion": "Sr 56%, Sn 26%, S 16%"}, {"frequency_cm-1": 146, "symmetry": "A1", "area_percent_of_strongest": 8, "kinetic_energy_and_motion": "S 81%"}, {"frequency_cm-1": 155, "symmetry": "B2", "area_percent_of_strongest": 3, "kinetic_energy_and_motion": "S 74%, Sr 20%"}, {"frequency_cm-1": 158, "symmetry": "A2", "area_percent_of_strongest": "<1", "kinetic_energy_and_motion": "S 74%, Sr 17%"}, {"frequency_cm-1": 165, "symmetry": "A1", "area_percent_of_strongest": 8, "kinetic_energy_and_motion": "S 58%, Se 27%"}, {"frequency_cm-1": 165, "symmetry": "B1", "area_percent_of_strongest": 1, "kinetic_energy_and_motion": "S 66%, Sr 23%"}, {"frequency_cm-1": 169, "symmetry": "A2", "area_percent_of_strongest": 2, "kinetic_energy_and_motion": "S 98%"}, {"frequency_cm-1": 172, "symmetry": "B2", "area_percent_of_strongest": 6, "kinetic_energy_and_motion": "S 63%, Se 18%, Sr 17%"}, {"frequency_cm-1": 181, "symmetry": "A1", "area_percent_of_strongest": "<1", "kinetic_energy_and_motion": "S 37%, Se 35%, Sr 18%"}, {"frequency_cm-1": 186, "symmetry": "B1", "area_percent_of_strongest": 1, "kinetic_energy_and_motion": "S 71%, Sr 20%"}, {"frequency_cm-1": 188, "symmetry": "B2", "area_percent_of_strongest": 3, "kinetic_energy_and_motion": "Sr 42%, Se 37%, S 16%"}, {"frequency_cm-1": 191, "symmetry": "A1", "area_percent_of_strongest": 2, "kinetic_energy_and_motion": "S 68%"}, {"frequency_cm-1": 194, "symmetry": "B1", "area_percent_of_strongest": 3, "kinetic_energy_and_motion": "S 71%, Sr 21%"}, {"frequency_cm-1": 202, "symmetry": "A2", "area_percent_of_strongest": "<1", "kinetic_energy_and_motion": "S 91%"}, {"frequency_cm-1": 203, "symmetry": "B2", "area_percent_of_strongest": 1, "kinetic_energy_and_motion": "S 57%, Sn 23%, Se 17%"}, {"frequency_cm-1": 216, "symmetry": "A1", "area_percent_of_strongest": 62, "kinetic_energy_and_motion": "Se 61%, Sn 27%; stretches Sn–Se"}, {"frequency_cm-1": 221, "symmetry": "B2", "area_percent_of_strongest": 5, "kinetic_energy_and_motion": "Se 45%, S 34%; stretches Sn–Se"}, {"frequency_cm-1": 333, "symmetry": "A1", "area_percent_of_strongest": 100, "kinetic_energy_and_motion": "S 95%; stretches Sn–S"}, {"frequency_cm-1": 343, "symmetry": "B2", "area_percent_of_strongest": 4, "kinetic_energy_and_motion": "S 94%; stretches Sn–S"}, {"frequency_cm-1": 344, "symmetry": "B1", "area_percent_of_strongest": 7, "kinetic_energy_and_motion": "S 80%, Sn 19%; stretches Sn–S"}, {"frequency_cm-1": 353, "symmetry": "A2", "area_percent_of_strongest": "<1", "kinetic_energy_and_motion": "S 76%, Sn 23%; stretches Sn–S"}, {"frequency_cm-1": 357, "symmetry": "B2", "area_percent_of_strongest": 9, "kinetic_energy_and_motion": "S 78%, Sn 22%; stretches Sn–S"}, {"frequency_cm-1": 358, "symmetry": "A1", "area_percent_of_strongest": 8, "kinetic_energy_and_motion": "S 80%, Sn 19%; stretches Sn–S"}], "optical_modes_by_where_symmetry_allows_them": {"Raman": "8A2", "Raman and infrared": "11A1 + 8B1 + 12B2"}, "mean_electronic_permittivity": 5.0}, "ground_state": {"method": "r²SCAN+rVV10", "program": "dft", "energy_above_hull_meV_per_atom": 42, "magnetic_order": "none"}, "notes_on_the_results": {"notes": ["Its lines under 50 cm⁻¹ aren't counted among the strongest, in the shares or in the efficiencies. They lie close to the laser's own line, and their areas go nearly as the inverse square of an unsure frequency. As calculated, and in percent of the strongest line above 50 cm⁻¹, the area is 6 at 36 cm⁻¹.", "In the vibration at 333 cm⁻¹, with the largest move of an atom taken as 0.1 Å, the first-order changes of length include +0.07 to +0.11 Å for Sn–S (2.40 Å long), −0.02 Å for Sn–Se (2.56 Å long) and −0.05 to +0.02 Å for Sr–S (3.02 to 3.42 Å long, and changing most at 3.42).", "For the three strongest lines above 50 cm⁻¹, the sites with at least 15% of the kinetic energy are: S2 (74%) and S1 (21%) in the A1 line at 333 cm⁻¹; Se (61%) and Sn (27%) in the A1 line at 216 cm⁻¹; Sn (47%) and Se (32%) in the A1 line at 62 cm⁻¹. An element's sites are numbered in the structure's order.", "With a least direct gap of only 2.81 eV in r²SCAN+rVV10, the Raman strengths are rough, and in our test a gap of 1.2 eV gave ZnO the wrong strongest line. They grow fast as a gap narrows, so any error in the gap shows in them, and a laser of 2.33 eV that is near the real gap, or above it, gives other strengths, by resonance.", "Polar modes are given at their transverse frequencies, with only the Raman area that is scattered within about 15 cm⁻¹ of those. Their longitudinal and oblique waves scatter at other frequencies, up to 373 cm⁻¹, and are left out of the lines, the total and the shares."]}, "run_times": {"this_property": ["r²SCAN+rVV10 finite-difference Γ-point phonons with their ground state (14 atoms, 48 k-points): 1.8 min on 16 vCPUs (AMD EPYC).", "r²SCAN DFPT permittivity and Born charges with their ground state (14 atoms, 48 k-points, further k-points of its own for the field's response): 13 s on 16 vCPUs (AMD EPYC).", "r²SCAN DFPT Raman tensors and χ⁽²⁾ with their ground state (14 atoms, 48 k-points, further k-points of its own for the field's response): 1.8 min on 16 vCPUs (Intel Xeon).", "Together these used 60 vCPU-minutes."]}}